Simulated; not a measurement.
{"formula": "Cs3MgH5", "space_group": "I4/mcm", "property": "infrared spectrum", "method": {"name": "r²SCAN, from the harmonic vibrations at Γ and the Born charges", "program": "dft", "known_error": "In our tests of r²SCAN on 200 measured infrared and Raman lines of 41 crystals, half of the frequencies were within 1.6% and nine in ten within 7%, soft ones worst, but no intensity was compared with a measurement."}, "notes": ["By symmetry, the optical modes are 3A1g + 2B1g + 4B2g + 6Eg, seen in Raman spectra alone; 5A2u + 8Eu, seen in infrared spectra alone; and 2A1u + 3A2g + 3B1u + B2u, seen in neither.", "Only a few kinds of bond are examined in naming a mode's motion, so it may also stretch others.", "The lines are at their harmonic, transverse frequencies. Stability away from Γ wasn't calculated. Intensities are areas, averaged over directions and for a mole of the formula as it's written. A relative one has the largest as 100, and is null where symmetry forbids the line. Brackets give the direction of the field that is absorbed. Only the main shares of the kinetic energy are given.", "The remaining notes are on the crystal's structure and ground state.", "The gap in r²SCAN is typically 20 to 30% too narrow, by our tests."], "values": {"infrared_active_lines": 13, "strongest_line_cm-1": 541, "its_intensity_km_per_mol": 5113, "total_intensity_km_per_mol": 13518, "highest_polar_longitudinal_frequency_cm-1": 1266, "lines": [{"frequency_cm-1": 30, "symmetry": "Eg", "relative_intensity": null, "raman_active": true, "kinetic_energy": "Cs 97%"}, {"frequency_cm-1": 41, "symmetry": "Eu (⊥ c)", "relative_intensity": 0, "raman_active": false, "kinetic_energy": "Cs 100%"}, {"frequency_cm-1": 41, "symmetry": "Eg", "relative_intensity": null, "raman_active": true, "kinetic_energy": "Cs 95%"}, {"frequency_cm-1": 44, "symmetry": "A2g", "relative_intensity": null, "raman_active": false, "kinetic_energy": "Cs 100%"}, {"frequency_cm-1": 48, "symmetry": "B1u", "relative_intensity": null, "raman_active": false, "kinetic_energy": "Cs 100%"}, {"frequency_cm-1": 50, "symmetry": "B1g", "relative_intensity": null, "raman_active": true, "kinetic_energy": "Cs 100%"}, {"frequency_cm-1": 54, "symmetry": "A1g", "relative_intensity": null, "raman_active": true, "kinetic_energy": "Cs 100%"}, {"frequency_cm-1": 57, "symmetry": "A2u (∥ c)", "relative_intensity": 0, "raman_active": false, "kinetic_energy": "Cs 98%"}, {"frequency_cm-1": 59, "symmetry": "B2g", "relative_intensity": null, "raman_active": true, "kinetic_energy": "Cs 95%"}, {"frequency_cm-1": 60, "symmetry": "Eu (⊥ c)", "relative_intensity": 0, "raman_active": false, "kinetic_energy": "Cs 99%"}, {"frequency_cm-1": 72, "symmetry": "A2g", "relative_intensity": null, "raman_active": false, "kinetic_energy": "Cs 100%"}, {"frequency_cm-1": 130, "symmetry": "Eu (⊥ c)", "relative_intensity": 7, "raman_active": false, "kinetic_energy": "Mg 81%", "motion": "shifts MgH₄ groups"}, {"frequency_cm-1": 131, "symmetry": "Eg", "relative_intensity": null, "raman_active": true, "kinetic_energy": "Mg 81%", "motion": "shifts MgH₄ groups"}, {"frequency_cm-1": 143, "symmetry": "A2u (∥ c)", "relative_intensity": 4, "raman_active": false, "kinetic_energy": "Mg 79%", "motion": "shifts MgH₄ groups"}, {"frequency_cm-1": 161, "symmetry": "B2g", "relative_intensity": null, "raman_active": true, "kinetic_energy": "Mg 84%", "motion": "shifts MgH₄ groups"}, {"frequency_cm-1": 256, "symmetry": "Eu (⊥ c)", "relative_intensity": 0, "raman_active": false, "kinetic_energy": "H 100%", "motion": "turns MgH₄ groups"}, {"frequency_cm-1": 268, "symmetry": "B2u", "relative_intensity": null, "raman_active": false, "kinetic_energy": "H 100%", "motion": "turns MgH₄ groups"}, {"frequency_cm-1": 281, "symmetry": "A2g", "relative_intensity": null, "raman_active": false, "kinetic_energy": "H 100%", "motion": "turns MgH₄ groups"}, {"frequency_cm-1": 317, "symmetry": "Eg", "relative_intensity": null, "raman_active": true, "kinetic_energy": "H 98%", "motion": "turns MgH₄ groups"}, {"frequency_cm-1": 414, "symmetry": "A2u (∥ c)", "relative_intensity": 29, "raman_active": false, "kinetic_energy": "H 99%"}, {"frequency_cm-1": 492, "symmetry": "A1u", "relative_intensity": null, "raman_active": false, "kinetic_energy": "H 100%"}, {"frequency_cm-1": 541, "symmetry": "Eu (⊥ c)", "relative_intensity": 100, "raman_active": false, "kinetic_energy": "H 97%"}, {"frequency_cm-1": 558, "symmetry": "B1g", "relative_intensity": null, "raman_active": true, "kinetic_energy": "H 100%", "motion": "bends MgH₄ groups"}, {"frequency_cm-1": 559, "symmetry": "A2u (∥ c)", "relative_intensity": 35, "raman_active": false, "kinetic_energy": "H 89%", "motion": "bends MgH₄ groups"}, {"frequency_cm-1": 559, "symmetry": "B1u", "relative_intensity": null, "raman_active": false, "kinetic_energy": "H 100%", "motion": "bends MgH₄ groups"}, {"frequency_cm-1": 569, "symmetry": "Eu (⊥ c)", "relative_intensity": 25, "raman_active": false, "kinetic_energy": "H 94%", "motion": "bends MgH₄ groups"}, {"frequency_cm-1": 611, "symmetry": "Eg", "relative_intensity": null, "raman_active": true, "kinetic_energy": "H 93%", "motion": "bends MgH₄ groups"}, {"frequency_cm-1": 629, "symmetry": "B2g", "relative_intensity": null, "raman_active": true, "kinetic_energy": "H 92%", "motion": "bends MgH₄ groups"}, {"frequency_cm-1": 652, "symmetry": "A1g", "relative_intensity": null, "raman_active": true, "kinetic_energy": "H 100%", "motion": "bends MgH₄ groups"}, {"frequency_cm-1": 662, "symmetry": "A1u", "relative_intensity": null, "raman_active": false, "kinetic_energy": "H 100%", "motion": "bends MgH₄ groups"}, {"frequency_cm-1": 668, "symmetry": "Eu (⊥ c)", "relative_intensity": 2, "raman_active": false, "kinetic_energy": "H 99%"}, {"frequency_cm-1": 1208, "symmetry": "Eg", "relative_intensity": null, "raman_active": true, "kinetic_energy": "H 97%", "motion": "stretches Mg–H antisymmetrically"}, {"frequency_cm-1": 1217, "symmetry": "A2u (∥ c)", "relative_intensity": 24, "raman_active": false, "kinetic_energy": "H 97%", "motion": "stretches Mg–H antisymmetrically"}, {"frequency_cm-1": 1221, "symmetry": "Eu (⊥ c)", "relative_intensity": 38, "raman_active": false, "kinetic_energy": "H 97%", "motion": "stretches Mg–H antisymmetrically"}, {"frequency_cm-1": 1227, "symmetry": "B2g", "relative_intensity": null, "raman_active": true, "kinetic_energy": "H 97%", "motion": "stretches Mg–H antisymmetrically"}, {"frequency_cm-1": 1326, "symmetry": "A1g", "relative_intensity": null, "raman_active": true, "kinetic_energy": "H 100%", "motion": "stretches Mg–H symmetrically"}, {"frequency_cm-1": 1330, "symmetry": "B1u", "relative_intensity": null, "raman_active": false, "kinetic_energy": "H 100%", "motion": "stretches Mg–H symmetrically"}]}, "structure": {"cell": {"a": 8.327, "c": 12.77}, "sites": [["Cs", "4a", 0, 0, 0.25], ["Cs", "8h", 0.1792, 0.6792, 0], ["Mg", "4b", 0, 0.5, 0.25], ["H", "4c", 0, 0, 0], ["H", "16l", 0.1256, 0.6256, 0.3373]], "relaxed_in": "r²SCAN", "starting_structure": "a measured one, of the deuterated compound, from the Crystallography Open Database"}, "ground_state": {"method": "r²SCAN", "program": "dft", "energy_above_hull_meV_per_atom": 0, "magnetic_order": "none"}, "notes_on_the_results": {"notes": ["The Born charges, as means over directions and each element's atoms, are 1.15 for Cs, 1.31 for Mg and −0.95 for H."]}, "run_times": {"this_property": ["r²SCAN DFPT Γ-point phonons, permittivity and Born charges with their ground state (18 atoms, 75 k-points, further k-points of its own for the field's response): 29 s on 16 vCPUs (AMD EPYC)."]}}